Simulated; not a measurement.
{"formula": "TiRhIrZn", "space_group": "F-43m", "property": "surface energy and work function", "of": {"face": "(1 1 1)", "terminations": ["half a plane of Rh, with Ti at 0.88 Å beneath it as cut", "half a plane of Rh, with Zn at 0.88 Å beneath it as cut"]}, "method": {"name": "r²SCAN on a slab", "program": "dft", "known_error": "In our r²SCAN tests, work functions were 0.2 eV too low on average and up to 0.7 (37 faces of 16 crystals), and five elements' mean surface energies within 21% of measurement; compounds' are untested."}, "notes": ["The surface stress is rough: in our test on one face of a metal, it went from 0.8 to 1.9 N/m with the mesh and the thickness.", "The cut leaves half of one plane on each side, and a face that ends in a whole plane can have very different values.", "The cut breaks 18.8 Rh–Ir (3.03 Å), 18.8 Ti–Zn (3.03 Å), 12.6 Rh–Zn (2.63 Å), 12.6 Ti–Rh (2.63 Å), 6.3 Ir–Zn (2.63 Å) and 6.3 Ti–Ir (2.63 Å) bonds per nm², for the two new faces together.", "The slab's two sides differ, so its energy and stress are their means, and any pair of numbers is in the order of the terminations.", "The slab is bare and stoichiometric. A learned potential (PET-OMat) chose its cut and starting positions, from which r²SCAN relaxed it, with its middle held. A reconstruction may have been missed, and no other thickness was tried.", "The values leave out spin–orbit coupling."], "structure": {"cell": {"a": 6.064}, "sites": [["Ti", "4a", 0, 0, 0], ["Rh", "4c", 0.25, 0.25, 0.25], ["Ir", "4d", 0.75, 0.75, 0.75], ["Zn", "4b", 0.5, 0.5, 0.5]], "relaxed_in": "r²SCAN", "starting_structure": "a calculated one from the Open Quantum Materials Database", "slab": {"atoms": 32, "thickness_A": 14.0, "surface_cell": {"a": 4.29, "b": 7.43, "gamma": 90.0}}}, "values": {"mean_surface_energy_J_per_m2": 2.71, "work_function_eV": [4.04, 4.69], "mean_tensile_surface_stress_averaged_over_directions_N_per_m": 1.7, "outer_atoms_move_out_from_slab_middle_A": [{"Rh": -0.19}, {"Rh": -0.41}]}, "ground_state": {"method": "r²SCAN", "program": "dft", "energy_above_hull_meV_per_atom": 0, "magnetic_order": "none"}, "notes_on_the_results": {"notes": ["Another cut of this face gives 2.65 J/m², as the mean of its two sides."]}, "run_times": {"this_property": ["The learned potential PET-OMat, first guess at the structure, which DFT may not use (4 atoms): 9 s on 4 vCPUs (AMD EPYC).", "The learned potential PET-OMat, screening and relaxations of candidate slabs, 3 runs (at most 112 atoms): from 21 s (1 face) to 62 s (8 faces) on 16 vCPUs, summing to 1.9 min.", "r²SCAN relaxation in a fixed cell, 6 runs (cell with vacuum): from 25 s (16 atoms, 81 k-points, 5 steps) to 62 s (40 atoms, 36 k-points, 4 steps) on 16 vCPUs, summing to 4.8 min.", "r²SCAN single point, 6 runs: from 29 s (8 atoms, 1,976 k-points) to 75 s (32 atoms, 104 k-points, cell with vacuum) on 16 vCPUs, summing to 4.7 min.", "r²SCAN single point, 5 runs: from 53 s (16 atoms, 169 k-points, cell with vacuum) to 2.4 min (4 atoms, 3,627 k-points) on 4 vCPUs (Intel Xeon), summing to 7.8 min.", "Together these used 3.6 vCPU-hours.", "These runs were for 6 cuts of its faces together."]}}